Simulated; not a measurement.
{"formula": "Rb2MgSnF6", "space_group": "Fm-3m", "property": "orbital make-up of the electronic states", "method": {"name": "r²SCAN, with Löwdin's projections of the states", "program": "our DFT code", "known_error": "In our tests on 61 crystals, our DFT code and VASP agreed within 0.05 eV on a centre and 1 point on a share nine times in ten, but another choice of orbitals often changes a share by 10 to 60% of itself, and typically moves a centre by 0.1 eV, or by 0.3 for an early metal's d and 0.7 for a metal's p."}, "notes": ["Our DFT code projects the states on free atoms' orbitals, made orthogonal by Löwdin's method, and our own script averages over energy, so counts and shares are approximate.", "A shell's centre is the mean energy of the middle 80% of its filled states, over all its element's atoms, and its marks are the means around their 10% and 90% points. Its count includes its share of the bonds, so a formally empty shell has one too.", "What a shell has below the lowest energy that is counted, as in the 2s bands of N, O and F, is left out, so its count can be short.", "Energies are from the valence-band top, and states are counted down to −12 eV, or −17 for Rb 4p and Sn 5s. A shell may have gaps between its marks, so its centre is a mean and needn't be a level. Weight in a distant band can pull a mark far out, and the centre too.", "The shares of the highest filled and the lowest empty state are means over any states that are degenerate with them. Those within 0.3 eV can differ, since a flatter band nearby can outweigh that state.", "The rest of the states lies in shells that aren't named, such as most elements' outer s, or in no orbital, as between the atoms. Most metals' empty p shells aren't projected on, so their neighbours' counts and shares take in part of that weight.", "These states are calculated without spin–orbit coupling, which would split Rb 4p and Sn 5p.", "The remaining notes are on the crystal's structure and ground state.", "The gap of a halide in r²SCAN is typically 25 to 35% too narrow, by our tests."], "values": {"filled_shells": {"Rb 4p": {"electrons_per_atom": 6.0, "centre_eV": -9.79, "lower_mark_eV": -9.9, "upper_mark_eV": -9.7}, "Sn 5s": {"electrons_per_atom": 1.8, "centre_eV": -3.22, "lower_mark_eV": -7.1, "upper_mark_eV": 0.0}, "Sn 5p": {"electrons_per_atom": 0.7, "centre_eV": -4.87, "lower_mark_eV": -7.1, "upper_mark_eV": -3.8}, "F 2p": {"electrons_per_atom": 5.8, "centre_eV": -3.8, "lower_mark_eV": -5.2, "upper_mark_eV": -3.0}}, "shares_within_0.3_eV_of_the_valence_band_top_percent": {"Sn 5s": 49, "F 2p": 46, "the rest": 5}, "shares_within_0.3_eV_of_the_conduction_band_bottom_percent": {"Sn 5p": 64, "F 2p": 8, "Sn 5s": 1, "the rest": 27}, "shares_of_the_highest_filled_state_percent": {"Sn 5s": 51, "F 2p": 46, "the rest": 2}, "shares_of_the_lowest_empty_state_percent": {"Sn 5p": 62, "F 2p": 6, "the rest": 32}}, "structure": {"cell": {"a": 8.716}, "sites": [["Rb", "8c", 0.25, 0.25, 0.25], ["Mg", "4a", 0, 0, 0], ["Sn", "4b", 0.5, 0.5, 0.5], ["F", "24e", 0.229, 0, 0]], "relaxed_in": "r²SCAN", "starting_structure": "a calculated one from the Alexandria database"}, "ground_state": {"method": "r²SCAN", "program": "our DFT code", "energy_above_hull_meV_per_atom": 78, "magnetic_order": "none"}, "notes_on_the_results": {"notes": ["The highest energy at which Rb 4p holds most of the states is −9.60 eV, and the next band begins 2.10 eV above that."]}, "run_times": {"this_property": ["Our DFT code, r²SCAN single point with density of states (10 atoms, 5×5×5 k-mesh, 11×11×11 k-mesh for the density of states): 5 s on 16 vCPUs (Intel Xeon)."]}}